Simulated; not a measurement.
{"formula": "Sr6N3I2Cl", "space_group": "P-3m1", "property": "refractive index and optical absorption", "method": {"name": "r²SCAN+rVV10 by independent particles, moved to HSE06's gap, without excitons, local fields, phonons or spin–orbit coupling", "program": "dft", "known_error": "In our tests on 54 crystals with direct gaps over 1.2 eV, it missed the refractive index measured below the gap by 3% on average, while Abbe numbers were about a quarter too high, and absorption near the edge was often only half the measured."}, "notes": ["If p, d or f levels of I form a band edge, spin–orbit coupling mixes them, which can brighten a weak or forbidden transition, though not one that parity forbids.", "The onsets share the error of HSE06's gap. In our tests on 150 semiconductors to which it gave 1 to 4 eV, HSE06 missed the measured gap by 0.3 eV on average, and was up to about 1 eV too narrow in ionic ones.", "The remaining notes are on the crystal's structure and ground state.", "The gap in r²SCAN+rVV10 is typically 20 to 30% too narrow, by our tests."], "values": {"refractive_index_at_long_wavelengths": 2.17, "electronic_permittivity": 4.7, "refractive_index_at_589_nm": 2.29, "refractive_index_at_589_nm_by_polarisation": {"across c": 2.28, "along c": 2.33}, "birefringence_at_long_wavelengths": 0.041, "birefringence_at_589_nm": 0.049, "abbe_number": 11, "onset_of_direct_absorption_at_1_per_μm_eV": 2.89, "onset_above_band_gap_eV": 0.03, "onset_of_direct_absorption_at_10_per_μm_eV": 3.62, "direct_absorption_at_589_nm_per_μm": 0, "efficiency_of_an_ideal_solar_cell_0.5_μm_thick_by_direct_absorption_percent": 5.8}, "structure": {"cell": {"a": 3.956, "c": 22.364}, "sites": [["Sr", "2c", 0, 0, 0.287], ["Sr", "2d", "1/3", "2/3", 0.059], ["Sr", "2d", "1/3", "2/3", 0.595], ["N", "1a", 0, 0, 0], ["N", "2d", "1/3", "2/3", 0.3461], ["I", "2d", "1/3", "2/3", 0.8271], ["Cl", "1b", 0, 0, 0.5]], "relaxed_in": "r²SCAN+rVV10", "starting_structure": "a calculated one, made by putting other elements into a structure from the Materials Project or the Crystallography Open Database and relaxing it with the learned potential PET-OMat"}, "ground_state": {"method": "r²SCAN+rVV10", "program": "dft", "energy_above_hull_meV_per_atom": 4, "magnetic_order": "none"}, "notes_on_the_results": {"notes": ["Every transition is moved up by 0.68 eV, which makes the least direct gap 2.86 eV, as in HSE06. That is also its band gap.", "The transition across r²SCAN+rVV10's least direct gap, at M, is weak: its Kane energy 2|p|²/m is 0.50 eV, as a mean over polarisations (0.52 across c and 0.46 along c). That is summed over the 4 transitions within about 0.03 eV of the lowest. The first transition at that point whose mean Kane energy is 1 eV or more lies 2.28 eV higher.", "The polarisations' onsets lie close together: their spread, from where one reaches 1 per μm to where all do, is 0.01 eV.", "Up to 10 eV, the mean ε₂, smoothed by 0.1 eV, has peaks of 5.3 at 4.3 eV, 4.2 at 5.3 eV and 5.9 at 7.9 eV.", "Sunlight (AM1.5G) offers 2.6 mA/cm² above the band gap of 2.86 eV, of which a film 500 nm thick on a mirror, with no reflection at its front, absorbs 2.5. With only the radiative loss of a perfect absorber with that gap, a film's efficiency would be 5.8%."]}, "run_times": {"this_property": ["HSE06 single point with band energies (12 atoms, 36 k-points, bands at 3 k-points): 13 s on 16 vCPUs (AMD EPYC).", "r²SCAN+rVV10 single point with independent-particle optics (12 atoms, 98 k-points, 144 bands, k·p interpolation between the k-points): 52 s on 4 vCPUs (AMD EPYC).", "r²SCAN+rVV10 single point with independent-particle optics (12 atoms, 98 k-points, 1 k-point for the optics, 52 empty bands): 29 s on 4 vCPUs (AMD EPYC).", "Together these used 8.9 vCPU-minutes."]}}